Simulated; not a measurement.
{"formula": "NiTiTe2", "space_group": "Pmna", "property": "one free layer's structure and bands, and the energy to peel it off the crystal", "method": {"name": "r²SCAN+rVV10", "program": "dft", "known_error": "In our tests its exfoliation energies lay within the wide scatter of measurements for three crystals and 35% under the one measurement for a fourth, and of gapless layers only graphene has been compared, whose work function it put 0.3 eV too low."}, "notes": ["The layer's values leave out spin–orbit coupling.", "The shortest contact between the crystal's layers is Te–Te.", "The layer was relaxed with about 14 Å of vacuum between its images, keeping its symmetry, and wasn't tested for distortions or unstable vibrations. Its cell is converged to about 0.3% by its stress, with any steps made between relaxations in fixed cells.", "The space group and the ground state are the bulk crystal's, as are the sizes of the errors in the later notes, though their warnings about the method hold for the layer too."], "caution": "Some of these results are doubtful; see the notes after them.", "values": {"exfoliation_energy_meV_per_Å2": 22.6, "exfoliation_energy_meV_per_atom": 70, "layer_band_gap_eV": 0.0, "layer_states_at_fermi_level_per_eV_per_atom": 0.19, "layer_band_overlap_eV": 0.36, "layer_work_function_eV": 4.72, "layer_magnetic_order": "none", "layer_thickness_between_outermost_nuclei_Å": 4.55, "layer_strain_when_freed_percent": {"least": -0.3, "greatest": 0.2}, "layer_spacing_in_the_crystal_Å": 7.28, "shortest_contact_between_layers_Å": 3.96}, "structure": {"free_layer": {"layer_group_in_its_standard_setting": "pman", "cell": {"a": 6.386, "b": 7.803, "gamma": 90.0}, "columns": ["element", "x", "y", "height_Å"], "atoms": [["Ni", 0.1394, 0.0, -0.85], ["Ni", 0.3606, 0.5, -0.85], ["Ni", 0.6394, 0.5, 0.85], ["Ni", 0.8606, 0.0, 0.85], ["Ti", 0.0, 0.2854, 0.0], ["Ti", 0.0, 0.7146, 0.0], ["Ti", 0.5, 0.2146, 0.0], ["Ti", 0.5, 0.7854, 0.0], ["Te", 0.25, 0.25, -2.276], ["Te", 0.25, 0.75, -2.276], ["Te", 0.7481, 0.0, -1.567], ["Te", 0.7519, 0.5, -1.567], ["Te", 0.2481, 0.5, 1.567], ["Te", 0.2519, 0.0, 1.567], ["Te", 0.75, 0.25, 2.276], ["Te", 0.75, 0.75, 2.276]], "relaxed_in": "r²SCAN+rVV10"}, "bulk_crystal": {"cell": {"a": 7.829, "b": 7.278, "c": 6.374}, "sites": [["Ni", "4h", 0, 0.119, 0.1386], ["Ti", "4e", 0.2849, 0, 0], ["Te", "4g", 0.25, 0.3134, 0.25], ["Te", "4h", 0, 0.2134, 0.7477]], "relaxed_in": "r²SCAN+rVV10", "starting_structure": "a calculated one from the Open Quantum Materials Database"}}, "ground_state": {"method": "r²SCAN+rVV10", "program": "dft", "energy_above_hull_meV_per_atom": 0, "magnetic_order": "none"}, "notes_on_the_results": {"notes": ["The layer's bands overlap only slightly, and the method makes gaps too narrow, so the real layer may have one."]}, "run_times": {"this_property": ["r²SCAN+rVV10 single point, 11 runs (16 atoms): from 16 s (63 k-points, cell with vacuum) to 55 s (63 k-points, spin-polarised, cell with vacuum) on 16 vCPUs, summing to 6.2 min.", "r²SCAN+rVV10 relaxation in a fixed cell, 4 runs (16 atoms, 63 k-points, cell with vacuum): from 22 s (5 steps) to 28 s (4 steps) on 16 vCPUs (AMD EPYC), summing to 1.7 min.", "r²SCAN+rVV10 single point with band energies, 3 runs (16 atoms, 63 k-points, cell with vacuum): from 24 s (bands at 17 k-points) to 48 s (bands at 84 k-points) on 16 vCPUs, summing to 1.7 min.", "Together these used 2.6 vCPU-hours."]}}